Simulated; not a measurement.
{"formula": "MgTa2O6", "space_group": "Pmn2_1", "property": "piezoelectric response", "method": {"name": "r²SCAN, from the Berry phases and stresses of strained cells, the Born charges and the vibrations at Γ, at 0 K", "program": "dft", "known_error": "In our tests of r²SCAN on three crystals like wurtzite, d₃₃ was 2 to 20% from the measured one, and a soft crystal's coefficients, or those whose electrons' and atoms' parts largely cancel, can be much further off."}, "notes": ["The coefficients are the independent ones of one domain, in Voigt's notation, with x along a and y in the plane of a and b. e is for a held strain, and d for a free crystal. Both change sign in the inverted crystal.", "The values leave out spin–orbit coupling.", "The remaining notes are on the crystal's structure and ground state.", "In a wide-gap oxide of Ti, V, Nb, Ta, Mo or W, the gap in r²SCAN is typically 0 to 15% below the measured edge of absorption, by our tests."], "caution": "Some of these results are doubtful; see the notes after them.", "structure": {"cell": {"a": 7.501, "b": 5.493, "c": 5.149}, "sites": [["Mg", "2a", 0, 0.1768, 0], ["Ta", "4b", 0.2475, 0.7387, 0.0233], ["O", "2a", 0, 0.2713, 0.3865], ["O", "2a", 0, 0.7882, 0.1299], ["O", "4b", 0.1827, 0.4356, 0.8545], ["O", "4b", 0.1919, 0.9777, 0.7609]], "relaxed_in": "r²SCAN", "starting_structure": "a calculated one from the Alexandria database"}, "values": {"largest_longitudinal_e_C_per_m2": 3.37, "largest_longitudinal_d_pC_per_N": 17.9, "largest_shear_d_pC_per_N": 45.7, "size_of_hydrostatic_d_pC_per_N": 0.0, "largest_longitudinal_g_mV_m_per_N": 32.8, "largest_thickness_coupling_k2_percent": 8.3, "largest_shear_thickness_coupling_k2_percent": 26.3, "largest_clamped_film_e31f_C_per_m2": 4.09, "largest_harvesting_figure_GPa": 35.8, "e_C_per_m2": {"e15": -2.26, "e24": -4.27, "e31": 0.16, "e32": -0.24, "e33": 0.09}, "d_pC_per_N": {"d15": -29.5, "d24": -45.7, "d31": 0.4, "d32": -1.2, "d33": 0.8}, "elastic_constants_GPa": {"C11": 409, "C12": 50.4, "C13": 54.8, "C22": 289, "C23": 97.1, "C33": 224, "C44": 93.5, "C55": 76.6, "C66": 70.7}}, "ground_state": {"method": "r²SCAN", "program": "dft", "energy_above_hull_meV_per_atom": 77, "magnetic_order": "none"}, "notes_on_the_results": {"notes": ["The longitudinal e is largest in size along (x, y, z) = (0.00, 0.82, 0.57), at −3.37 C/m². Of that, +0.17 comes from the electrons with the atoms held, and −3.54 from the atoms' shifts.", "A plate's most nearly longitudinal thickness vibration has a coupling k² of up to 8.3%, with the plate's normal along (x, y, z) = (0.00, 0.78, 0.63). Along it, the static permittivity with the cell held is 48.5, and the stiffness against stretching is 276 GPa. A shear thickness vibration's k² is up to 26.3%, with the normal along b. Its motion is along (x, y, z) = (0.00, 0.00, 1.00), with an e of 4.27 C/m² in size and a stiffness at zero field of 93.5 GPa. The static permittivity along that normal is 61.9.", "In a film that its substrate holds in the plane, the transverse coefficient e₃₁,f, which is the charge on its faces for a stretch in the plane, is up to 4.09 C/m² in size, with the film's normal along (x, y, z) = (0.00, 0.79, 0.62). With that normal, e₃₁,f is +4.09 C/m² for a stretch along (x, y, z) = (0.00, −0.62, 0.79), against +0.77 for one across that. Of the +4.09, −0.28 comes from the electrons with the atoms held, and +4.37 from the atoms' shifts. The harvesting figure e₃₁,f²/ε is up to 35.8 GPa, with the normal along (x, y, z) = (0.00, 0.74, 0.67), where e₃₁,f is 4.03 C/m² in size and the film's relative permittivity is 51.3.", "In size, the largest longitudinal d is 17.9 pC/N, along (x, y, z) = (0.00, 0.82, 0.57). The largest voltage coefficient g of a plate with electrodes on its faces, which is d over the free crystal's permittivity, both along its normal, is 32.8 mV m/N, along (x, y, z) = (0.00, 0.72, 0.70). The largest shear coefficient of any cut is 45.7 pC/N in size, with the field along b, and the shear in a plane that contains the field. The hydrostatic coefficient, which is the polarisation that an equal pressure on all sides gives, is 0.0 pC/N in size. For a field along the polar axis, in whichever sense gives the larger result, the least of the three principal strain coefficients is −0.8 pC/N. That is no further from zero than its error of 0.8 pC/N, so its sign isn't settled.", "The remaining notes are on the crystal's structure and ground state.", "The crystal lies 77 meV per atom above another structure of this formula, one built by analogy with a form of CdTa₂O₆, in space group Pbcn.", "Another structure of this formula, a measured one (COD 2002433) in space group P4_2/mnm, lies 71 meV per atom below the crystal."]}, "run_times": {"this_property": ["r²SCAN DFPT Γ-point phonons, permittivity and Born charges with their ground state (18 atoms, 54 k-points, further k-points of its own for the field's response): 1.7 min on 16 vCPUs (Intel Xeon).", "r²SCAN DFPT Γ-point phonons with their ground state (18 atoms, 180 k-points): 53 s on 16 vCPUs (AMD EPYC).", "r²SCAN single point with Berry-phase polarisation, 7 runs (18 atoms, 100 k-points): 20 to 46 s each on 4 vCPUs (Intel Xeon), summing to 4.0 min.", "Together these used 58 vCPU-minutes."]}}